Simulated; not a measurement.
{"step": "Si2H6* → SiH3SiH2* + H*", "covered_by": "CO*, 12 in the cell, or 9.6 a nm²", "face": "tetragonal WSi₂(112)", "about": "Part of a network of reactions for the thermal atomic layer deposition of WSi2 on itself. The slab was cut from the crystal at rev-vdW-DF2's lattice (a = 3.226, c = 7.858 Å), and is 8.4 Å thick, with its lowest 57% of atoms held and Si outermost. In rev-vdW-DF2 it had the lowest surface energy of 19 endings of 9 low-index faces that aren't polar, each in its smallest cell, at chemical potentials midway between those of the film's equilibria with its two neighbouring solids. In rev-vdW-DF2's tests of this slab with Cl, CO and an adatom, a finer k-mesh than the energies' moved an energy of adsorption by up to 0.005 eV (0.3%), a wider cell (where the site was the same) by 0.04 eV (2.4%), and more held layers by 0.09 eV (5.5%), where the percentages are of those energies' mean size. Its outer atoms shift off their symmetric places, in patterns that lie within 0.02 eV a cell of one another. The film is taken to be this form of the crystal, though it may grow in another, or be amorphous.", "method": "Plane-wave PAW DFT in our DFT code. rev-vdW-DF2 made the structures and vibrations, from starts that learned potentials proposed, and r²SCAN+rVV10, optB88-vdW and RPBE are single points on those structures. optB88-vdW is close kin to rev-vdW-DF2, so their agreement shows little. RPBE has no dispersion, so it binds large fragments too weakly, to the slab and to each other. A star marks what is adsorbed. Energies are electronic, with no zero-point energy unless they say so. PET-MAD ran with D3 dispersion. The slab is W24Si60, with its lowest 48 atoms held, in a cell of 1.24 nm² by 27.5 Å, with a dipole correction. Its k-mesh is 2×2 shifted for structures and 3×3 for energies, which are extrapolated from a Gaussian smearing of 0.2 eV. Each energy had a search for lower electronic states. rev-vdW-DF2's also tested for a magnet, and the other methods have spin only where it found one. In a bond or a structure the slab's atoms are marked (s) and the layer's (l), and z is from the slab's highest atom under the layer alone. Atoms count as bonded within 1.22 times the sum of their covalent radii plus 0.1 Å, and hollows of different stacking aren't told apart. Wavenumbers are with the slab held still, so by the reduced mass the stretch of a bond to one of its atoms is too low, by up to about half where that atom is much the lighter. The layer is held still too, so the stretch of a heavy atom's bond to one of its light atoms can be several times too low. The layer's copies are spectators, and whatever the equation names is added to them. Every structure has that same count, which stay whole on the slab but are arranged anew, and its energy is taken against the layer alone, as its own search arranged it, which needn't be the lowest way. What is added can squeeze the spectators into the rest of a small cell, which can cost more than on a wide face at this coverage. Only a metal atom that is added, bare or in a complex, may bond to spectators, and not if one of its ligands is their like. Any other bond to one counts as another species, and so as another step. Whether such a layer would form, or last at a process's temperature, isn't tested here. Each reactant and product is at its lowest found, in a cell of its own with the whole layer. But Si2H6* was sought by landing the free molecule, so a lower form may lie behind a barrier. A path may pass through such a form, and the values still count from the given one.", "the_layer_alone_in_rev-vdW-DF2": {"copies_by_their_bonds": {"C to 2 Si": 5, "C to 1 W": 3, "C to 1 Si and 1 W": 3, "C to 1 Si": 1}, "it_rebuilds_the_face": "It moves atoms of the slab by up to about 1.7 Å."}, "search": "The learned potential PET-MAD began 18 scans and 40 guesses with the bonds half made, tried tops in 112 further arrangements of the spectators, and refined the lowest. DFT tried 2 of its lowest paths, and a lower one may exist. Moves between sites, of the spectators too, are taken to be faster than the step.", "known_errors": ["Against 15 barriers of small molecules on Ru, Rh, Ir and NiAl, derived from measurements (three are those of functionals that match molecular beams, one of them RPBE), the mean absolute error was 0.41 eV (46% of the mean size) in rev-vdW-DF2, 0.50 (55%) in r²SCAN+rVV10, 0.35 (39%) in optB88-vdW and 0.16 (18%) in RPBE. On average rev-vdW-DF2 put the 7 from the gas 0.56 eV (77%) too low, the 5 splittings on the surface 0.29 eV (31%) too low and the 3 recombinations 0.28 eV (22%) too high. In rev-vdW-DF2, 29 differences between them of over 0.2 eV (0.87 on average) were 58% off, and 86% had the right sign. So rev-vdW-DF2 missed our pass mark (0.2 eV and 25%, with differences under 50% off and 85% right in sign). RPBE met it. Trends between faces are barely tested. No measured case had a halogen, a precursor or a large ligand, or was on Mo or a silicide.", "That check is of clean faces. Among spectators only two values were checked, water's binding among O on Ru and CO's barrier to burning among O on Rh (with 0.44 of a layer, against the measured 0.5), and the mean absolute error was 0.18 eV (20% of the mean size) in rev-vdW-DF2, 0.33 (37%) in r²SCAN+rVV10, 0.18 (21%) in optB88-vdW and 0.27 (30%) in RPBE. These are too few for a pass.", "A lower arrangement may exist. A fragment that is no step's reactant has seldom had such a start.", "Of 161 random states and tops on covered faces, a search twice as long from another seed found one lower by over 0.1 eV for 29 (18%), by 1.12 eV at most, and only a higher one for 25. It found one for 1 of the 2 that had none.", "In 14 random cases with no spin in the narrower cells, VASP's r²SCAN+rVV10 gave the saddles' heights over their two ends within 0.008 eV of this program's on average (1.0% of their mean size), and 0.04 eV at worst."], "outcome": "The top is a saddle that was converged on DFT's forces, with a negative curvature along its mode. DFT relaxations from its two sides gave the structures before and after it. Those could stop at 0.05 eV/Å, so either may be a shelf and no true minimum.", "top_above_the_reactants_eV": {"covered": {"rev-vdW-DF2": 0.99, "r²SCAN+rVV10": 1.06, "optB88-vdW": 0.99, "RPBE": 1.25, "range": "0.26 eV, 24% of their mean size (0.07 eV without RPBE)"}, "clean": {"rev-vdW-DF2": 0.28, "r²SCAN+rVV10": 0.3, "optB88-vdW": 0.38, "RPBE": 0.4}}, "top_above_the_free_molecule_eV": {"covered": {"rev-vdW-DF2": 0.58, "r²SCAN+rVV10": 0.64, "optB88-vdW": 0.46, "RPBE": 1.8, "range": "1.34 eV, 154% of their mean size (0.18 eV without RPBE)", "signs": "agree"}, "clean": {"rev-vdW-DF2": -0.11, "r²SCAN+rVV10": -0.08, "optB88-vdW": -0.09, "RPBE": 0.61}}, "top_above_the_products_eV": {"clean": {"rev-vdW-DF2": 1.53, "r²SCAN+rVV10": 1.74, "optB88-vdW": 1.6, "RPBE": 1.66}}, "reaction_energy_eV": {"clean": {"rev-vdW-DF2": -1.25, "r²SCAN+rVV10": -1.44, "optB88-vdW": -1.22, "RPBE": -1.25}}, "rise_of_the_top_from_the_clean_face_eV": {"rev-vdW-DF2": 0.69, "r²SCAN+rVV10": 0.72, "optB88-vdW": 0.54, "RPBE": 1.19, "range": "0.65 eV, 83% of their mean size (0.18 eV without RPBE)", "signs": "agree"}, "rates": {"about": "By transition-state theory, at kT/h over the highest in free energy of the top and the two sides, with no tunnelling, diffusion or count of equivalent paths. Where two fragments meet, a constant is per site, and is to be multiplied by both coverages. The adsorbate's atoms vibrate harmonically on a rigid slab, with imaginary modes and those under 50 cm⁻¹ raised to that, which understates the entropy of what is loosely bound. They leave out the layer's own vibrations and the entropy of its arrangements.", "°C": [200, 300, 400], "from_the_gas": {"about": "Of an ideal gas that is trapped at every collision, and then either leaves or takes this step, on 15 sites a nm². It assumes a free way to where the path begins, which may be a ready hole in the layer, so the real chance may be orders of magnitude lower.", "collisions_per_site_and_s_at_10_Pa": [10000.0, 9300.0, 8600.0], "log10_chance_per_collision_if_the_way_in_is_free": {"rev-vdW-DF2": [-18.3, -15.7, -13.8], "r²SCAN+rVV10": [-21.7, -18.5, -16.1], "optB88-vdW": [-18.6, -15.9, -14.0], "RPBE": [-25.3, -21.4, -18.6], "range": [7.0, 5.7, 4.8], "range_without_RPBE": [3.4, 2.8, 2.3]}}}, "in_rev-vdW-DF2": {"apart": {"Si2H6*": "no bond to the slab", "H*": "H to 1 Si", "SiH3SiH2*": "Si to 1 Si"}, "along_the_path": {"before": {"eV_against_the_top_on_the_structures_mesh": -0.97, "parting_Si1–H3_Å": 1.52, "bonded": "no bond to the slab"}, "top": {"eV_against_the_top_on_the_structures_mesh": 0.0, "parting_Si1–H3_Å": 2.09, "bonded": "H to 1 Si"}, "after": {"eV_against_the_top_on_the_structures_mesh": -0.82, "parting_Si1–H3_Å": 2.86, "bonded": "Si to 1 Si; H to 1 Si"}}, "at_the_top": {"bonds_to_the_slab_Å": {"H3–Si(s)": [1.57]}, "own_bonds_Å": {"Si1–H2": 1.5, "Si1–H4": 1.49, "Si1–Si5": 2.34, "Si5–H6": 1.5, "Si5–H7": 1.49, "Si5–H8": 1.49}, "bader_charge_e": -0.19, "bader_charges_e": {"Si1": 1.26, "H2": -0.6, "H3": -0.57, "H4": -0.61, "Si5": 2.2, "H6": -0.63, "H7": -0.63, "H8": -0.62}, "work_function_eV": {"the_layer_alone": 6.07, "with_it": 5.6}, "wavenumbers_cm-1": "355i 50 78 103 152 183 224 347 409 477 534 628 638 722 823 904 915 917 1686 2123 2129 2157 2186 2209", "to_the_nearest_spectators_Å": ["H7–O(l) 2.69", "H4–O(l) 2.80", "Si5–O(l) 2.95"], "structure_Å": "Si1 0.00 0.00 2.64; H2 1.31 -0.68 2.90; H3 -1.38 0.00 1.07; H4 -1.07 -0.94 3.08; Si5 -0.24 2.10 3.64; H6 -0.16 1.79 5.10; H7 -1.59 2.65 3.33; H8 0.85 3.05 3.28; Si(s) -1.29 0.43 -0.44; O(l) -3.11 4.32 1.89; O(l) -3.70 -1.52 2.31; O(l) -0.28 2.61 0.73"}}, "notes": ["Where a top lies below the reactants or the products, the barrier is only the rise to the higher of those.", "In RPBE the reactant lies above the free molecule at this structure, so barriers and rates from that state mean little there."], "doubts": ["Some of these results are doubtful; see the notes after them."], "notes_on_the_results": {"doubts": ["Si2H6*, with the layer, moves an atom of the slab by about 1.63 Å, so it doesn't simply lie on the face as that was cut.", "In rev-vdW-DF2 1 of 3 starts of Si2H6* didn't stay as they were. The lowest of those moved an atom of the surface by 2.7 Å, 0.37 eV below the given state, which may be short-lived.", "H*, with the layer, moves an atom of the slab by about 1.58 Å, so it doesn't simply lie on the face as that was cut.", "SiH3SiH2*, with the layer, moves an atom of the slab by about 1.76 Å, so it doesn't simply lie on the face as that was cut.", "In rev-vdW-DF2 1 of 4 starts of SiH3SiH2* didn't stay as they were. The lowest of those bonded to a spectator, or changed or pushed off one, 0.64 eV below the given state, which may be short-lived.", "The top, with the layer, moves an atom of the slab by about 1.63 Å, so it doesn't simply lie on the face as that was cut.", "The top is taken against the reactant's rearranged layer too.", "The layer itself may not last. In rev-vdW-DF2 a structure of it in which one of the slab's atoms left its site lay 1.03 eV lower, and was set aside."]}, "run_times": ["a search for a fragment's layers with the learned potential PET-MAD (140 atoms): 8,206 s on 16 vCPUs (AMD EPYC).", "anneals by molecular dynamics, and relaxations with a learned potential, and not DFT (108 atoms): 87 s on one shared H100.", "relaxations with a learned potential, and not DFT (108 atoms): 2 s on one shared H100.", "rev-vdW-DF2 relaxation of a slab in our DFT code, 5 runs (108 atoms): 245 to 382 s each on 16 vCPUs (AMD EPYC, Intel Xeon).", "rev-vdW-DF2 single point on a slab in our DFT code, with a search for lower electronic states, 6 runs (108 to 116 atoms): 23 to 506 s each on 16 vCPUs (AMD EPYC, Intel Xeon).", "a search for a fragment's poses with the learned potential PET-MAD (92 atoms): 310 s on 16 vCPUs (AMD EPYC).", "a search for a step's saddles with the learned potential PET-MAD, 2 runs (92 to 116 atoms): 1,399 to 2,188 s each on 16 vCPUs (AMD EPYC).", "a search for a fragment's poses among spectators with the learned potential PET-MAD (116 atoms): 1,053 s on 16 vCPUs (AMD EPYC).", "rev-vdW-DF2 search for a saddle and its ends in our DFT code, with the learned potential PET-MAD choosing the steps (116 atoms): 1,748 s on 16 vCPUs (Intel Xeon).", "r²SCAN+rVV10 single point on a slab in our DFT code, with a search for lower electronic states, 3 runs (108 to 116 atoms): 241 to 521 s each on 16 vCPUs (Intel Xeon).", "optB88-vdW single point on a slab in our DFT code, with a search for lower electronic states, 3 runs (108 to 116 atoms): 69 to 174 s each on 16 vCPUs (Intel Xeon).", "RPBE single point on a slab in our DFT code, with a search for lower electronic states, 3 runs (108 to 116 atoms): 48 to 62 s each on 16 vCPUs (AMD EPYC, Intel Xeon).", "rev-vdW-DF2 force constants of an adsorbate by finite differences in our DFT code, 2 runs (116 atoms): 661 to 874 s each on 16 vCPUs (Intel Xeon)."]}